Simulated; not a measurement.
{"formula": "Sr2SnGe", "space_group": "P2_1/m", "property": "surface energy and work function", "of": {"face": "(1 0 0)", "termination": "Ge, with Sr at 0.37 Å beneath it as cut"}, "method": {"name": "r²SCAN on a slab", "program": "dft", "known_error": "In our r²SCAN tests, work functions were 0.2 eV too low on average and up to 0.7 (37 faces of 16 crystals), and five elements' mean surface energies within 21% of measurement; compounds' are untested."}, "notes": ["The surface stress is rough: in our test on one face of a metal, it went from 0.8 to 1.9 N/m with the mesh and the thickness.", "The cut breaks 14.5 Sr–Ge (3.33 to 3.36 Å), 9.7 Sr–Sr (3.85 to 4.15 Å) and 4.8 Sr–Sn (3.47 Å) bonds per nm², for the two new faces together.", "The slab is bare and stoichiometric. A learned potential (PET-OMat) chose its cut and starting positions, from which r²SCAN relaxed it. A reconstruction may have been missed, and no other thickness was tried.", "The values leave out spin–orbit coupling."], "structure": {"cell": {"a": 6.397, "b": 4.347, "c": 9.499, "beta": 105.3}, "sites": [["Sr", "2e", 0.1956, 0.25, 0.4261], ["Sr", "2e", 0.7142, 0.25, 0.9378], ["Sn", "2e", 0.6376, 0.25, 0.2853], ["Ge", "2e", 0.1352, 0.25, 0.7878]], "relaxed_in": "r²SCAN", "starting_structure": "a calculated one from the Alexandria database", "slab": {"atoms": 24, "thickness_A": 18.5, "surface_cell": {"a": 4.35, "b": 9.5, "gamma": 90.0}}}, "values": {"surface_energy_J_per_m2": 0.77, "work_function_eV": 3.2, "tensile_surface_stress_averaged_over_directions_N_per_m": 0.0, "outer_atoms_move_out_from_slab_middle_A": {"Ge": -0.26}}, "ground_state": {"method": "r²SCAN", "program": "dft", "energy_above_hull_meV_per_atom": 14, "magnetic_order": "none"}, "notes_on_the_results": {"notes": ["Another cut of this face gives 0.77 J/m²."]}, "run_times": {"this_property": ["The learned potential PET-OMat, first guess at the structure, which DFT may not use (8 atoms): 9 s on 4 vCPUs (AMD EPYC).", "The learned potential PET-OMat, screening and relaxations of candidate slabs, 3 runs (at most 112 atoms): from 23 s (1 face) to 1.9 min (14 faces) on 16 vCPUs, summing to 2.7 min.", "r²SCAN relaxation in a fixed cell, 5 runs (cell with vacuum): from 14 s (16 atoms, 54 k-points, 5 steps) to 42 s (24 atoms, 36 k-points, 4 steps) on 16 vCPUs, summing to 2.4 min.", "r²SCAN single point, 8 runs: from 11 s (8 atoms, 936 k-points) to 65 s (24 atoms, 78 k-points, cell with vacuum) on 16 vCPUs, summing to 4.6 min.", "Together these used 2.6 vCPU-hours.", "These runs were for 5 cuts of its faces together."]}}